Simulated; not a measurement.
{"formula": "TmAu2In", "space_group": "Fm-3m", "property": "surface energy and work function", "of": {"face": "(1 0 0)", "terminations": ["2 Au, with TmIn at 1.72 Å beneath it as cut", "TmIn, with 2 Au at 1.72 Å beneath it as cut"]}, "method": {"name": "r²SCAN on a slab", "program": "our DFT code", "known_error": "In our r²SCAN tests, work functions were 0.2 eV too low on average and up to 0.7 (37 faces of 16 crystals), and five elements' mean surface energies within 21% of measurement; compounds' are untested."}, "notes": ["The surface stress is rough: in our test on one face of a metal, it went from 0.8 to 1.9 N/m with the mesh and the thickness.", "The cut breaks 16.9 Au–In (2.98 Å), 16.9 Tm–Au (2.98 Å), 8.5 Au–Au (3.44 Å) and 8.5 Tm–In (3.44 Å) bonds per nm², for the two new faces together.", "The slab's two sides differ, so its energy and stress are their means, and any pair of numbers is in the order of the terminations.", "The slab is bare and stoichiometric. A learned potential (PET-OMat) chose its cut and starting positions, from which r²SCAN relaxed it, with its middle held. A reconstruction may have been missed, and no other thickness was tried.", "The values leave out spin–orbit coupling.", "The remaining notes are on the crystal's structure and ground state.", "Tm is calculated as trivalent, with its 4f electrons held in the core, so their moment and levels are left out. Its PAW file is pslibrary's, regenerated with an added f projector that was set by agreement with VASP.", "The ground state's values with spin–orbit coupling are our DFT code's without it, plus the changes that VASP finds in r²SCAN, since our DFT code can't add it with our PAW files that hold 4f electrons in the core."], "structure": {"cell": {"a": 6.879}, "sites": [["Tm", "4a", 0, 0, 0], ["Au", "8c", 0.25, 0.25, 0.25], ["In", "4b", 0.5, 0.5, 0.5]], "relaxed_in": "r²SCAN", "starting_structure": "a measured one from the Crystallography Open Database", "slab": {"atoms": 20, "thickness_A": 17.2, "surface_cell": {"a": 4.86, "b": 4.86, "gamma": 90.0}}}, "values": {"mean_surface_energy_J_per_m2": 1.28, "work_function_eV": [4.57, 3.59], "mean_tensile_surface_stress_averaged_over_directions_N_per_m": 1.0, "outer_atoms_move_out_from_slab_middle_A": [{"Au": -0.15}, {"In": 0.04, "Tm": -0.12}]}, "ground_state": {"method": "r²SCAN", "program": "our DFT code", "energy_above_hull_meV_per_atom": 0, "magnetic_order_without_4f_moments": "none"}, "notes_on_the_results": {"notes": ["Another cut of this face gives 1.24 J/m²."]}, "run_times": {"this_property": ["The learned potential PET-OMat, first guess at the structure, which DFT may not use (4 atoms): 6 s on 4 vCPUs (AMD EPYC).", "The learned potential PET-OMat, screening and relaxations of candidate slabs, 3 runs (at most 112 atoms): from 30 s (1 face) to 1.9 min (8 faces) on 16 vCPUs (AMD EPYC), summing to 3.0 min.", "Our DFT code, r²SCAN relaxation in a fixed cell, 5 runs (cell with vacuum): from 19 s (16 atoms, 64 k-points, 5 steps) to 2.2 min (32 atoms, 40 k-points, 5 steps) on 16 vCPUs (Intel Xeon), summing to 4.8 min.", "Our DFT code, r²SCAN single point, 6 runs: from 20 s (16 atoms, 144 k-points, cell with vacuum) to 1.8 min (32 atoms, 84 k-points, cell with vacuum) on 16 vCPUs (Intel Xeon), summing to 6.4 min.", "Our DFT code, r²SCAN single point, 3 runs (4 atoms): from 55 s (2,448 k-points) to 97 s (2,592 k-points) on 4 vCPUs (Intel Xeon), summing to 3.5 min.", "Together these used 4.0 vCPU-hours.", "These runs were for 5 cuts of its faces together."]}}